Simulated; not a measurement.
{"formula": "Ga2VMoO6", "space_group": "C2/c", "property": "lattice thermal conductivity", "of": {"temperature_K": 300}, "method": {"name": "the phonons' Boltzmann equation with three-phonon, four-phonon and isotope scattering but none by spins, and wave-like tunnelling between branches, on forces from r²SCAN+U", "program": "The DFT code, phono3py 4.13 and FourPhonon 1.3, with our own scripts for the force constants", "known_error": "In our test of r²SCAN near 300 K on 44 crystals that are bonded in three dimensions, it lay typically 13% above single crystals' measured values and 50% above polycrystals', and one in ten was off by a factor of 2. None of those was a metal or a magnet, or held hydrogen."}, "notes": ["The conductivity is a mean over directions, for the perfect lattice as it is at 0 K, whether or not that survives to this temperature.", "The force constants were fitted to the forces in 36 randomly displaced supercells, with Born charges found by perturbation theory with PBEsol+U, on the crystal as relaxed in that, with a U of 4.38 eV on Mo and 2.4 eV on V.", "The strongest bonds set the cubic forces' share, which says little of a loosely held atom.", "The carriers' medians are weighted by the heat that each mode carries, and that of the free path needn't be the product of the other two. These medians follow whichever modes still carry the heat, so more scattering can raise them.", "Branches are counted from the lowest at each wavevector.", "The phonons' mesh has 350 wavevectors, and a listed mode's share of the heat is that of all its equivalent wavevectors together. The modes nearest Γ also stand for the longer waves that the mesh misses, so their shares, and those of the lowest frequencies, depend on the mesh.", "Tunnelling between branches is in the conductivity, and is left out of the shares of the heat and of the medians.", "The crystal is taken as perfectly ordered, and any mixing of its elements on one kind of site, as in a solid solution, would usually lower the conductivity, and greatly if their masses differ widely.", "The heat capacity and the diffusivity too are the vibrations' alone.", "Wavevectors q are in the reciprocal axes of the conventional cell.", "The remaining notes are on the crystal's structure and ground state.", "The gap in r²SCAN+U may be too narrow, but a U on Mo or W can also open a gap in a crystal that is really a metal.", "r²SCAN+U can choose the wrong magnetic order, or give one to a crystal that really has none."], "caution": "The crystal's structure or ground state is in some doubt; see the notes after the results.", "structure": {"cell": {"a": 10.838, "b": 8.887, "c": 5.553, "beta": 112.55}, "sites": [["Ga", "8f", 0.2086, 0.0864, 0.1925], ["V", "4e", 0, 0.4018, 0.25], ["Mo", "4e", 0, 0.7623, 0.25], ["O", "8f", 0.1074, 0.2574, 0.1627], ["O", "8f", 0.1066, 0.4184, 0.6642], ["O", "8f", 0.1497, 0.0679, 0.8332]], "relaxed_in": "r²SCAN+U (U = 1 eV on V and 2.7 eV on Mo)", "starting_structure": "a calculated one from the Alexandria database"}, "values": {"conductivity_W_per_m_K": 13, "conductivity_by_axis_W_per_m_K": {"a": 14, "b": 12, "c": 14}, "principal_conductivities_W_per_m_K": [12, 12, 15], "isotopically_pure_conductivity_W_per_m_K": 13, "conductivity_in_100_nm_grains_W_per_m_K": 7.0, "conductivity_by_axis_within_one_100_nm_grain_W_per_m_K": {"a": 7.9, "b": 6.1, "c": 7.8}, "frequency_below_which_heat_is_carried_in_100_nm_grains_cm-1": {"50%": 86, "90%": 242}, "percent_of_heat_by_the_lowest_three_branches_in_100_nm_grains": 60, "lattice_thermal_diffusivity_mm2_per_s": 5.2, "isochoric_heat_capacity_MJ_per_m3_K": 2.5, "heat_carriers": {"median_free_path_nm": 93, "median_speed_km_per_s": 3.1, "median_lifetime_ps": 22, "percent_of_heat_capacity_that_carries_half_the_heat": 0.79}, "frequency_below_which_heat_is_carried_cm-1": {"50%": 60, "90%": 182}, "percent_of_heat_by_frequency_cm-1": {"0 to 25": 7, "25 to 50": 29, "50 to 75": 27, "75 to 100": 14, "100 to 125": 6, "125 to 150": 4, "150 to 175": 3, "175 to 200": 3, "200 to 225": 2, "225 to 250": 2, "over 250": 5}, "percent_of_heat_by_branch": {"1": 33, "2": 26, "3": 17, "4": 2, "5": 3, "6": 2, "7 to 60": 17}, "modes_that_carry_the_most_heat": [{"branch": 1, "at": "q = (1/5, 0, 0)", "equivalent_wavevectors": 2, "frequency_cm-1": 20, "speed_km_per_s": 3.2, "lifetime_ps": 230, "percent_of_heat": 2.7}, {"branch": 3, "at": "q = (1/5, 0, 0)", "equivalent_wavevectors": 2, "frequency_cm-1": 46, "speed_km_per_s": 6.9, "lifetime_ps": 47, "percent_of_heat": 2.5}, {"branch": 1, "at": "q = (0, 1/5, 0)", "equivalent_wavevectors": 2, "frequency_cm-1": 22, "speed_km_per_s": 3.0, "lifetime_ps": 190, "percent_of_heat": 2.2}, {"branch": 2, "at": "q = (1/5, 1/5, 0)", "equivalent_wavevectors": 4, "frequency_cm-1": 33, "speed_km_per_s": 3.5, "lifetime_ps": 80, "percent_of_heat": 2.2}, {"branch": 1, "at": "q = (0, 1/5, 1/7)", "equivalent_wavevectors": 4, "frequency_cm-1": 39, "speed_km_per_s": 4.0, "lifetime_ps": 55, "percent_of_heat": 2.2}, {"branch": 3, "at": "q = (0, 1/5, 0)", "equivalent_wavevectors": 2, "frequency_cm-1": 53, "speed_km_per_s": 6.9, "lifetime_ps": 33, "percent_of_heat": 2.1}, {"branch": 2, "at": "q = (1/5, 0, 0)", "equivalent_wavevectors": 2, "frequency_cm-1": 24, "speed_km_per_s": 3.7, "lifetime_ps": 120, "percent_of_heat": 1.9}, {"branch": 1, "at": "q = (1/5, 1/5, 0)", "equivalent_wavevectors": 4, "frequency_cm-1": 27, "speed_km_per_s": 3.1, "lifetime_ps": 84, "percent_of_heat": 1.9}], "heat_capacity_weighted_anharmonic_linewidth_percent_of_frequency": 1.0, "cubic_forces_at_classical_thermal_displacements_percent_of_harmonic": 16, "four_phonon_percent_of_heat_carrying_phonons_scattering": 7, "tunnelling_percent_of_conductivity": 3}, "ground_state": {"method": "r²SCAN+U", "program": "dft", "energy_above_hull_meV_per_atom": 92, "magnetic_order": "antiferromagnetic", "kind_of_order_is_decided_in_this_method": false}, "notes_on_the_results": {"notes": ["The direction of the lowest principal value lies along b.", "The forces are those of the antiferromagnetic state that was calculated, at 0 K. Its spins or orbitals then have less symmetry than the crystal, so the fit averages the force constants over their domains, and misses the harmonic forces by 0.9%. Heat that the spins carry is left out, and so is their scattering of phonons. That scattering would lower the lattice's part, above all where the spins are disordered. In our test at 300 K, MnF₂, MnO and MnTe, and NiO and Fe₂O₃ with a U, came out at 0.7 to 1.4 times their measured conductivities, but Cr₂O₃ at 3.4 times.", "The conductivity would be 8% higher without four-phonon scattering, and 1% lower in the relaxation-time approximation.", "Our own correction for the longest sound waves, which phono3py's mesh samples poorly, gives 15% of the conductivity.", "The grains' walls are taken to scatter every phonon. The conductivity in grains includes 0.37 W/(m K) of tunnelling, which was calculated again with the walls' scattering added to the modes' widths. The values by axis within one grain include tunnelling.", "By the fitted force constants, the lowest optical mode at Γ is 93 cm⁻¹, with 45% of its kinetic energy on Ga, 34% on Mo and 15% on O; and the lowest mode of the waves that double the cell, at q = (1/2, 1/2, 0), is 55 cm⁻¹, with 39% of its kinetic energy on Ga, 24% on Mo, 21% on O and 15% on V. A mode can be low because its atoms are heavy, so these shares needn't show which atom is held most loosely.", "A separate calculation of its harmonic spectrum, by frozen waves, found no imaginary mode at its own wavevectors.", "The remaining notes are on the crystal's structure and ground state.", "In its magnetic order, a distortion strains the crystal by up to 0.4% and shifts atoms by up to 0.03 Å, which is averaged out in the structure that is given."]}, "run_times": {"this_property": ["Drawing of randomly displaced supercells: 3 s on 4 vCPUs (AMD EPYC).", "r²SCAN+U single point, 40 runs (spin-polarised): from 2.0 min (120 atoms, 6 k-points) to 12 min (200 atoms, 9 k-points) on 16 vCPUs (Intel Xeon), summing to 3.3 h.", "PBEsol+U single point, 3 runs (40 atoms, spin-polarised): from 17 s (24 k-points) to 52 s (84 k-points) on 16 vCPUs (Intel Xeon), summing to 96 s.", "PBEsol+U search for the lowest filling of the orbitals (40 atoms, 6 k-points, spin-polarised, light settings): 4.6 min on 4 vCPUs (Intel Xeon).", "PBEsol+U relaxation (40 atoms, 24 k-points, spin-polarised, 6 steps): 63 s on 16 vCPUs (Intel Xeon).", "PBEsol+U single point with band energies, 3 runs (40 atoms, 84 k-points, spin-polarised): from 88 s (bands at 30 k-points) to 1.8 min (bands at 59 k-points) on 16 vCPUs (Intel Xeon), summing to 5.1 min.", "PBEsol+U DFPT permittivity and Born charges with their ground state (40 atoms, 36 k-points, further k-points of its own for the field's response, spin-polarised): 3.3 min on 16 vCPUs (Intel Xeon).", "phono3py and FourPhonon, phonon Boltzmann transport with three-phonon scattering and randomly sampled four-phonon processes, after a fit of force constants to given forces (20 atoms, 350 three-phonon q-points): 4.8 min on 16 vCPUs (Intel Xeon).", "Together these used 58 vCPU-hours."]}}